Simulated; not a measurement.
{"formula": "Cs5P5Se12", "space_group": "P-4", "property": "relaxed structure and ground state", "method": {"name": "PBEsol", "program": "VASP 6.6.1", "in_general": "The crystal is relaxed with density functional theory in VASP, a plane-wave PAW code, using PBEsol, a GGA functional, with spin. DFT starts from a learned potential's guess (PET-MAD or PET-OMat) where that lies near the starting structure, and from the starting structure too where the guess goes far. A few collinear magnetic orders are tried wherever a moment survives, and the relaxation keeps the starting symmetry unless such an order lowers it. All this is at 0 K, for perfectly ordered crystals, without zero-point energy, spin–orbit coupling, a Hubbard U or long-range dispersion forces. VASP gives the energies, forces and stresses, and our own optimiser moves the atoms and the cell, with the stress corrected for the finite cutoff."}, "values": {"volume_Å3_per_atom": 32.7, "density_g_per_cm3": 4.08, "formation_energy_eV_per_atom": -0.618, "band_gap_eV": 1.35, "least_direct_gap_eV": 1.45, "magnetic_order": "none"}, "structure": {"cell": {"a": 13.875, "c": 7.472}, "sites": [["Cs", "2e", 0, 0, 0.2483], ["Cs", "4h", 0.032, 0.3193, 0.2511], ["Cs", "4h", 0.3112, 0.344, 0.728], ["P", "2g", 0, 0.5, 0.7445], ["P", "4h", 0.1115, 0.7453, 0.747], ["P", "4h", 0.1982, 0.6068, 0.7371], ["Se", "4h", 0.0371, 0.3152, 0.7466], ["Se", "4h", 0.1267, 0.5216, 0.9606], ["Se", "4h", 0.149, 0.8244, 0.5053], ["Se", "4h", 0.1494, 0.818, 0.9947], ["Se", "4h", 0.155, 0.5336, 0.4914], ["Se", "4h", 0.3486, 0.6276, 0.7808]], "relaxed_in": "PBEsol", "starting_structure": "a measured one from the Crystallography Open Database", "before_relaxation": {"space_group": "P-4", "cell": {"a": 13.968, "c": 7.546}, "sites": [["Cs", "2e", 0, 0, 0.2477], ["Cs", "4h", 0.0355, 0.324, 0.2544], ["Cs", "4h", 0.3124, 0.3453, 0.7288], ["P", "2g", 0, 0.5, 0.754], ["P", "4h", 0.1125, 0.7436, 0.7463], ["P", "4h", 0.1994, 0.6076, 0.7322], ["Se", "4h", 0.0355, 0.3129, 0.7479], ["Se", "4h", 0.1275, 0.5222, 0.9526], ["Se", "4h", 0.1473, 0.822, 0.5089], ["Se", "4h", 0.1492, 0.8144, 0.991], ["Se", "4h", 0.1651, 0.5356, 0.4867], ["Se", "4h", 0.3466, 0.6302, 0.7868]]}}, "measured": ["Measured at 292 K: a = 13.968 Å and c = 7.546 Å (Chung et al., Chemical Communications, 2007; COD 7102351). The relaxed volume is 2.3% smaller. In the measured cell, the relaxed fractional coordinates put every atom within 0.15 Å of its measured place."], "notes_on_the_results": {"notes": ["Relaxed Cs₅P₅Se₁₂: space group P-4, 44 atoms in the primitive cell, 32.70 Å³ per atom, 4.08 g/cm³", "Neighbours: Cs1 has 8 Se at 3.69 to 3.78 Å, 2 Cs at 3.71 and 3.76 Å and 2 P at 3.86 Å [2 more Se at 4.40 Å]. Cs2 has 10 Se at 3.59 to 3.87 Å. Cs3 has 10 Se at 3.73 to 4.46 Å [1 more Se at 4.75 Å]. P1 has 4 Se (2 at 2.41 and 2 at 2.61 Å). P2 has 3 Se (1 at 2.17, 1 at 2.18 and 1 at 2.23 Å), 1 P at 2.27 Å and 1 Cs at 3.86 Å. P3 has 3 Se (1 at 2.13, 1 at 2.18 and 1 at 2.27 Å) and 1 P at 2.27 Å. Se1 has 2 P at 2.23 and 2.61 Å (101° apart) and 3 Cs (1 at 3.70, 1 at 3.77 and 1 at 3.83 Å). Se2 has 2 P at 2.27 and 2.41 Å (84° apart) and 4 Cs (3 at 3.78 to 3.96 and 1 at 4.46 Å). Se3 and Se4 have 1 P at 2.17 to 2.18 Å and 5 Cs at 3.59 to 3.85 Å. Se5 has 1 P at 2.18 Å and 4 Cs at 3.76 to 3.87 Å. Se6 has 1 P at 2.13 Å and 3 Cs (1 at 3.77, 1 at 3.90 and 1 at 3.99 Å).", "Formation energy: −0.618 eV per atom, from bcc Cs (space group Im-3m), black P (space group Cmce; measured enthalpies usually start from red P or else from white P, which lies higher) and trigonal Se (space group P3_121).", "Magnetism: no moments survive from a start with parallel spins.", "Band gap (PBEsol): 1.35 eV, indirect, from Γ to M. The least direct gap is 1.45 eV, at M."]}, "run_times": {"this_calculation": ["The learned potential PET-MAD, first guess at the structure, which DFT may not use (44 atoms): 14 s on 4 vCPUs (AMD EPYC).", "VASP, PBEsol single point, 2 runs (44 atoms): 4.3 min (4 k-points, spin-polarised, light settings) and 5.2 min (16 k-points) on 32 vCPUs (AMD EPYC).", "The learned potential PET-OMat, finite-difference Hessian to precondition DFT's relaxation (44 atoms): 13 s on 4 vCPUs (AMD EPYC).", "VASP, PBEsol relaxation (44 atoms, 4 k-points, 5 steps): 10 min on 32 vCPUs (Intel Xeon).", "VASP, PBEsol single point with band energies (44 atoms, 8 k-points, bands at 54 k-points): 18 min on 32 vCPUs (AMD EPYC).", "Together these used 20 vCPU-hours."]}}